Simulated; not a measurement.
{"formula": "SrFeF5", "space_group": "P2_1/c", "property": "infrared spectrum", "method": {"name": "r²SCAN+U (U = 2.5 eV on Fe), from the harmonic vibrations at Γ and the Born charges, with those charges from Berry phases, and with the electronic permittivity in HSE06", "program": "dft", "known_error": "In our tests of r²SCAN on 200 measured infrared and Raman lines of 41 crystals, half of the frequencies were within 1.6% and nine in ten within 7%, soft ones worst, but no intensity was compared with a measurement; none of those tests was on a magnet."}, "notes": ["In our tests HSE06's electronic permittivity was 5% below the measured one in MnO, and 7 to 25% below PBEsol+U's in four oxides.", "By symmetry, the optical modes are 42Ag + 42Bg, seen in Raman spectra alone; and 41Au + 40Bu, seen in infrared spectra alone.", "Only a few kinds of bond are examined in naming a mode's motion, so it may also stretch others.", "The lines are at their harmonic, transverse frequencies. Stability away from Γ wasn't calculated. Intensities are areas, averaged over directions and for a mole of the formula as it's written. A relative one has the largest as 100, and is null where symmetry forbids the line. Brackets give the direction of the field that is absorbed. Only the main shares of the kinetic energy are given.", "The remaining notes are on the crystal's structure and ground state.", "In our tests on five chlorides and bromides, the gap in r²SCAN with a U was up to 1.5 eV too narrow. We have tested no fluoride, whose gap may be several eV too narrow.", "r²SCAN+U can choose the wrong magnetic order, or give one to a crystal that really has none."], "values": {"infrared_active_lines": 81, "strongest_line_cm-1": 473, "its_intensity_km_per_mol": 210, "total_intensity_km_per_mol": 2040, "highest_polar_longitudinal_frequency_cm-1": 607, "lines": [{"frequency_cm-1": 42, "symmetry": "Bg", "relative_intensity": null, "raman_active": true, "kinetic_energy": "F 44%, Sr 33%, Fe 23%"}, {"frequency_cm-1": 45, "symmetry": "Bu (⊥ b)", "relative_intensity": 1, "raman_active": false, "kinetic_energy": "Sr 43%, F 37%, Fe 20%"}, {"frequency_cm-1": 46, "symmetry": "Au (∥ b)", "relative_intensity": 0, "raman_active": false, "kinetic_energy": "Sr 56%, F 32%"}, {"frequency_cm-1": 46, "symmetry": "Ag", "relative_intensity": null, "raman_active": true, "kinetic_energy": "Sr 53%, F 36%"}, {"frequency_cm-1": 55, "symmetry": "Bu (⊥ b)", "relative_intensity": 9, "raman_active": false, "kinetic_energy": "F 46%, Sr 44%"}, {"frequency_cm-1": 60, "symmetry": "Au (∥ b)", "relative_intensity": 0, "raman_active": false, "kinetic_energy": "F 52%, Sr 32%, Fe 17%"}, {"frequency_cm-1": 62, "symmetry": "Ag", "relative_intensity": null, "raman_active": true, "kinetic_energy": "F 54%, Sr 29%, Fe 18%"}, {"frequency_cm-1": 65, "symmetry": "Bg", "relative_intensity": null, "raman_active": true, "kinetic_energy": "F 51%, Sr 41%"}, {"frequency_cm-1": 67, "symmetry": "Ag", "relative_intensity": null, "raman_active": true, "kinetic_energy": "Sr 64%, F 32%"}, {"frequency_cm-1": 71, "symmetry": "Au (∥ b)", "relative_intensity": 4, "raman_active": false, "kinetic_energy": "F 75%, Sr 16%"}, {"frequency_cm-1": 72, "symmetry": "Bg", "relative_intensity": null, "raman_active": true, "kinetic_energy": "F 63%, Sr 20%, Fe 17%"}, {"frequency_cm-1": 74, "symmetry": "Bu (⊥ b)", "relative_intensity": 5, "raman_active": false, "kinetic_energy": "F 57%, Sr 35%"}, {"frequency_cm-1": 81, "symmetry": "Ag", "relative_intensity": null, "raman_active": true, "kinetic_energy": "F 49%, Sr 30%, Fe 21%"}, {"frequency_cm-1": 87, "symmetry": "Ag", "relative_intensity": null, "raman_active": true, "kinetic_energy": "F 46%, Sr 30%, Fe 25%"}, {"frequency_cm-1": 89, "symmetry": "Bg", "relative_intensity": null, "raman_active": true, "kinetic_energy": "Sr 61%, F 23%, Fe 16%"}, {"frequency_cm-1": 91, "symmetry": "Au (∥ b)", "relative_intensity": 3, "raman_active": false, "kinetic_energy": "Sr 52%, F 31%, Fe 16%"}, {"frequency_cm-1": 94, "symmetry": "Ag", "relative_intensity": null, "raman_active": true, "kinetic_energy": "F 52%, Sr 31%, Fe 16%"}, {"frequency_cm-1": 96, "symmetry": "Bg", "relative_intensity": null, "raman_active": true, "kinetic_energy": "Sr 58%, F 35%"}, {"frequency_cm-1": 97, "symmetry": "Au (∥ b)", "relative_intensity": 0, "raman_active": false, "kinetic_energy": "Sr 67%, F 27%"}, {"frequency_cm-1": 99, "symmetry": "Bu (⊥ b)", "relative_intensity": 21, "raman_active": false, "kinetic_energy": "F 65%, Sr 30%"}, {"frequency_cm-1": 101, "symmetry": "Ag", "relative_intensity": null, "raman_active": true, "kinetic_energy": "F 46%, Sr 39%"}, {"frequency_cm-1": 103, "symmetry": "Bg", "relative_intensity": null, "raman_active": true, "kinetic_energy": "F 69%, Sr 21%"}, {"frequency_cm-1": 105, "symmetry": "Ag", "relative_intensity": null, "raman_active": true, "kinetic_energy": "Sr 50%, F 42%"}, {"frequency_cm-1": 106, "symmetry": "Bu (⊥ b)", "relative_intensity": 4, "raman_active": false, "kinetic_energy": "Sr 59%, F 34%"}, {"frequency_cm-1": 108, "symmetry": "Bg", "relative_intensity": null, "raman_active": true, "kinetic_energy": "F 53%, Sr 36%"}, {"frequency_cm-1": 111, "symmetry": "Au (∥ b)", "relative_intensity": 0, "raman_active": false, "kinetic_energy": "F 71%, Sr 23%"}, {"frequency_cm-1": 111, "symmetry": "Bu (⊥ b)", "relative_intensity": 0, "raman_active": false, "kinetic_energy": "F 86%"}, {"frequency_cm-1": 114, "symmetry": "Ag", "relative_intensity": null, "raman_active": true, "kinetic_energy": "F 64%, Sr 25%"}, {"frequency_cm-1": 116, "symmetry": "Bg", "relative_intensity": null, "raman_active": true, "kinetic_energy": "Sr 73%, F 24%"}, {"frequency_cm-1": 116, "symmetry": "Au (∥ b)", "relative_intensity": 5, "raman_active": false, "kinetic_energy": "Sr 46%, F 46%"}, {"frequency_cm-1": 116, "symmetry": "Bu (⊥ b)", "relative_intensity": 8, "raman_active": false, "kinetic_energy": "Sr 50%, F 45%"}, {"frequency_cm-1": 117, "symmetry": "Bg", "relative_intensity": null, "raman_active": true, "kinetic_energy": "F 48%, Fe 27%, Sr 26%"}, {"frequency_cm-1": 124, "symmetry": "Au (∥ b)", "relative_intensity": 9, "raman_active": false, "kinetic_energy": "F 62%, Sr 22%, Fe 16%"}, {"frequency_cm-1": 128, "symmetry": "Bu (⊥ b)", "relative_intensity": 6, "raman_active": false, "kinetic_energy": "F 71%, Sr 22%"}, {"frequency_cm-1": 129, "symmetry": "Au (∥ b)", "relative_intensity": 0, "raman_active": false, "kinetic_energy": "F 62%, Sr 32%"}, {"frequency_cm-1": 132, "symmetry": "Ag", "relative_intensity": null, "raman_active": true, "kinetic_energy": "F 65%, Sr 26%"}, {"frequency_cm-1": 134, "symmetry": "Bg", "relative_intensity": null, "raman_active": true, "kinetic_energy": "F 48%, Sr 43%"}, {"frequency_cm-1": 140, "symmetry": "Bg", "relative_intensity": null, "raman_active": true, "kinetic_energy": "F 65%, Sr 24%"}, {"frequency_cm-1": 141, "symmetry": "Ag", "relative_intensity": null, "raman_active": true, "kinetic_energy": "F 82%"}, {"frequency_cm-1": 142, "symmetry": "Bu (⊥ b)", "relative_intensity": 18, "raman_active": false, "kinetic_energy": "F 58%, Sr 31%"}, {"frequency_cm-1": 142, "symmetry": "Au (∥ b)", "relative_intensity": 12, "raman_active": false, "kinetic_energy": "F 56%, Sr 27%, Fe 17%"}, {"frequency_cm-1": 145, "symmetry": "Bg", "relative_intensity": null, "raman_active": true, "kinetic_energy": "F 67%, Sr 17%, Fe 15%"}, {"frequency_cm-1": 148, "symmetry": "Au (∥ b)", "relative_intensity": 8, "raman_active": false, "kinetic_energy": "F 54%, Sr 24%, Fe 22%"}, {"frequency_cm-1": 148, "symmetry": "Ag", "relative_intensity": null, "raman_active": true, "kinetic_energy": "F 76%"}, {"frequency_cm-1": 148, "symmetry": "Bg", "relative_intensity": null, "raman_active": true, "kinetic_energy": "F 63%, Sr 25%"}, {"frequency_cm-1": 150, "symmetry": "Bu (⊥ b)", "relative_intensity": 3, "raman_active": false, "kinetic_energy": "F 47%, Sr 39%"}, {"frequency_cm-1": 153, "symmetry": "Au (∥ b)", "relative_intensity": 3, "raman_active": false, "kinetic_energy": "F 58%, Sr 28%"}, {"frequency_cm-1": 154, "symmetry": "Ag", "relative_intensity": null, "raman_active": true, "kinetic_energy": "F 72%, Sr 19%"}, {"frequency_cm-1": 155, "symmetry": "Bu (⊥ b)", "relative_intensity": 16, "raman_active": false, "kinetic_energy": "F 69%, Sr 22%"}, {"frequency_cm-1": 157, "symmetry": "Au (∥ b)", "relative_intensity": 0, "raman_active": false, "kinetic_energy": "F 75%, Sr 19%"}, {"frequency_cm-1": 162, "symmetry": "Bu (⊥ b)", "relative_intensity": 7, "raman_active": false, "kinetic_energy": "F 47%, Sr 45%"}, {"frequency_cm-1": 163, "symmetry": "Ag", "relative_intensity": null, "raman_active": true, "kinetic_energy": "F 66%, Sr 26%"}, {"frequency_cm-1": 163, "symmetry": "Bg", "relative_intensity": null, "raman_active": true, "kinetic_energy": "F 71%, Sr 20%"}, {"frequency_cm-1": 164, "symmetry": "Bg", "relative_intensity": null, "raman_active": true, "kinetic_energy": "F 76%"}, {"frequency_cm-1": 165, "symmetry": "Ag", "relative_intensity": null, "raman_active": true, "kinetic_energy": "F 48%, Sr 41%"}, {"frequency_cm-1": 168, "symmetry": "Au (∥ b)", "relative_intensity": 2, "raman_active": false, "kinetic_energy": "F 70%, Sr 22%"}, {"frequency_cm-1": 169, "symmetry": "Bu (⊥ b)", "relative_intensity": 7, "raman_active": false, "kinetic_energy": "F 85%"}, {"frequency_cm-1": 177, "symmetry": "Au (∥ b)", "relative_intensity": 0, "raman_active": false, "kinetic_energy": "F 78%"}, {"frequency_cm-1": 177, "symmetry": "Bu (⊥ b)", "relative_intensity": 2, "raman_active": false, "kinetic_energy": "F 74%, Fe 17%"}, {"frequency_cm-1": 181, "symmetry": "Au (∥ b)", "relative_intensity": 2, "raman_active": false, "kinetic_energy": "F 81%"}, {"frequency_cm-1": 181, "symmetry": "Ag", "relative_intensity": null, "raman_active": true, "kinetic_energy": "F 66%, Sr 27%"}, {"frequency_cm-1": 181, "symmetry": "Bg", "relative_intensity": null, "raman_active": true, "kinetic_energy": "F 76%, Fe 15%"}, {"frequency_cm-1": 183, "symmetry": "Bu (⊥ b)", "relative_intensity": 3, "raman_active": false, "kinetic_energy": "F 82%"}, {"frequency_cm-1": 183, "symmetry": "Au (∥ b)", "relative_intensity": 0, "raman_active": false, "kinetic_energy": "F 82%, Sr 15%"}, {"frequency_cm-1": 185, "symmetry": "Ag", "relative_intensity": null, "raman_active": true, "kinetic_energy": "F 76%"}, {"frequency_cm-1": 187, "symmetry": "Ag", "relative_intensity": null, "raman_active": true, "kinetic_energy": "F 76%, Sr 16%"}, {"frequency_cm-1": 187, "symmetry": "Bg", "relative_intensity": null, "raman_active": true, "kinetic_energy": "F 78%"}, {"frequency_cm-1": 192, "symmetry": "Bg", "relative_intensity": null, "raman_active": true, "kinetic_energy": "F 82%"}, {"frequency_cm-1": 196, "symmetry": "Bu (⊥ b)", "relative_intensity": 16, "raman_active": false, "kinetic_energy": "F 76%, Sr 15%"}, {"frequency_cm-1": 198, "symmetry": "Bg", "relative_intensity": null, "raman_active": true, "kinetic_energy": "F 85%"}, {"frequency_cm-1": 199, "symmetry": "Ag", "relative_intensity": null, "raman_active": true, "kinetic_energy": "F 74%, Fe 16%"}, {"frequency_cm-1": 200, "symmetry": "Au (∥ b)", "relative_intensity": 13, "raman_active": false, "kinetic_energy": "F 76%, Fe 19%"}, {"frequency_cm-1": 205, "symmetry": "Bu (⊥ b)", "relative_intensity": 7, "raman_active": false, "kinetic_energy": "F 67%, Fe 25%"}, {"frequency_cm-1": 208, "symmetry": "Au (∥ b)", "relative_intensity": 21, "raman_active": false, "kinetic_energy": "F 72%, Fe 25%"}, {"frequency_cm-1": 209, "symmetry": "Bu (⊥ b)", "relative_intensity": 9, "raman_active": false, "kinetic_energy": "F 84%"}, {"frequency_cm-1": 214, "symmetry": "Ag", "relative_intensity": null, "raman_active": true, "kinetic_energy": "F 76%, Fe 15%"}, {"frequency_cm-1": 214, "symmetry": "Bg", "relative_intensity": null, "raman_active": true, "kinetic_energy": "F 81%"}, {"frequency_cm-1": 215, "symmetry": "Ag", "relative_intensity": null, "raman_active": true, "kinetic_energy": "F 82%"}, {"frequency_cm-1": 215, "symmetry": "Au (∥ b)", "relative_intensity": 0, "raman_active": false, "kinetic_energy": "F 86%"}, {"frequency_cm-1": 218, "symmetry": "Bu (⊥ b)", "relative_intensity": 2, "raman_active": false, "kinetic_energy": "F 85%"}, {"frequency_cm-1": 221, "symmetry": "Bg", "relative_intensity": null, "raman_active": true, "kinetic_energy": "F 86%"}, {"frequency_cm-1": 228, "symmetry": "Bu (⊥ b)", "relative_intensity": 17, "raman_active": false, "kinetic_energy": "F 68%, Fe 22%"}, {"frequency_cm-1": 233, "symmetry": "Bg", "relative_intensity": null, "raman_active": true, "kinetic_energy": "F 73%, Fe 17%"}, {"frequency_cm-1": 235, "symmetry": "Au (∥ b)", "relative_intensity": 0, "raman_active": false, "kinetic_energy": "F 70%, Fe 24%"}, {"frequency_cm-1": 235, "symmetry": "Bu (⊥ b)", "relative_intensity": 9, "raman_active": false, "kinetic_energy": "F 74%, Fe 22%"}, {"frequency_cm-1": 236, "symmetry": "Ag", "relative_intensity": null, "raman_active": true, "kinetic_energy": "F 79%"}, {"frequency_cm-1": 238, "symmetry": "Bu (⊥ b)", "relative_intensity": 36, "raman_active": false, "kinetic_energy": "F 75%, Fe 18%"}, {"frequency_cm-1": 239, "symmetry": "Bg", "relative_intensity": null, "raman_active": true, "kinetic_energy": "F 73%, Fe 19%"}, {"frequency_cm-1": 241, "symmetry": "Au (∥ b)", "relative_intensity": 2, "raman_active": false, "kinetic_energy": "F 86%"}, {"frequency_cm-1": 251, "symmetry": "Ag", "relative_intensity": null, "raman_active": true, "kinetic_energy": "F 69%, Fe 28%"}, {"frequency_cm-1": 256, "symmetry": "Ag", "relative_intensity": null, "raman_active": true, "kinetic_energy": "F 89%"}, {"frequency_cm-1": 262, "symmetry": "Au (∥ b)", "relative_intensity": 0, "raman_active": false, "kinetic_energy": "F 82%"}, {"frequency_cm-1": 264, "symmetry": "Bg", "relative_intensity": null, "raman_active": true, "kinetic_energy": "F 89%"}, {"frequency_cm-1": 268, "symmetry": "Ag", "relative_intensity": null, "raman_active": true, "kinetic_energy": "F 87%"}, {"frequency_cm-1": 272, "symmetry": "Au (∥ b)", "relative_intensity": 2, "raman_active": false, "kinetic_energy": "F 78%, Fe 18%"}, {"frequency_cm-1": 274, "symmetry": "Bu (⊥ b)", "relative_intensity": 4, "raman_active": false, "kinetic_energy": "F 84%"}, {"frequency_cm-1": 276, "symmetry": "Au (∥ b)", "relative_intensity": 6, "raman_active": false, "kinetic_energy": "F 75%, Fe 20%"}, {"frequency_cm-1": 277, "symmetry": "Bu (⊥ b)", "relative_intensity": 3, "raman_active": false, "kinetic_energy": "F 94%"}, {"frequency_cm-1": 277, "symmetry": "Bg", "relative_intensity": null, "raman_active": true, "kinetic_energy": "F 92%"}, {"frequency_cm-1": 279, "symmetry": "Ag", "relative_intensity": null, "raman_active": true, "kinetic_energy": "F 88%"}, {"frequency_cm-1": 283, "symmetry": "Bg", "relative_intensity": null, "raman_active": true, "kinetic_energy": "F 85%"}, {"frequency_cm-1": 288, "symmetry": "Bu (⊥ b)", "relative_intensity": 9, "raman_active": false, "kinetic_energy": "F 83%"}, {"frequency_cm-1": 290, "symmetry": "Bg", "relative_intensity": null, "raman_active": true, "kinetic_energy": "F 81%"}, {"frequency_cm-1": 290, "symmetry": "Au (∥ b)", "relative_intensity": 2, "raman_active": false, "kinetic_energy": "F 93%"}, {"frequency_cm-1": 296, "symmetry": "Ag", "relative_intensity": null, "raman_active": true, "kinetic_energy": "F 87%"}, {"frequency_cm-1": 297, "symmetry": "Ag", "relative_intensity": null, "raman_active": true, "kinetic_energy": "F 83%"}, {"frequency_cm-1": 300, "symmetry": "Au (∥ b)", "relative_intensity": 9, "raman_active": false, "kinetic_energy": "F 91%"}, {"frequency_cm-1": 305, "symmetry": "Bu (⊥ b)", "relative_intensity": 52, "raman_active": false, "kinetic_energy": "F 65%, Fe 33%"}, {"frequency_cm-1": 305, "symmetry": "Au (∥ b)", "relative_intensity": 4, "raman_active": false, "kinetic_energy": "F 71%, Fe 27%"}, {"frequency_cm-1": 307, "symmetry": "Bg", "relative_intensity": null, "raman_active": true, "kinetic_energy": "F 87%"}, {"frequency_cm-1": 307, "symmetry": "Ag", "relative_intensity": null, "raman_active": true, "kinetic_energy": "F 68%, Fe 29%"}, {"frequency_cm-1": 309, "symmetry": "Bu (⊥ b)", "relative_intensity": 1, "raman_active": false, "kinetic_energy": "F 95%"}, {"frequency_cm-1": 313, "symmetry": "Bg", "relative_intensity": null, "raman_active": true, "kinetic_energy": "F 70%, Fe 26%"}, {"frequency_cm-1": 314, "symmetry": "Ag", "relative_intensity": null, "raman_active": true, "kinetic_energy": "F 85%"}, {"frequency_cm-1": 318, "symmetry": "Au (∥ b)", "relative_intensity": 6, "raman_active": false, "kinetic_energy": "F 85%"}, {"frequency_cm-1": 326, "symmetry": "Bu (⊥ b)", "relative_intensity": 3, "raman_active": false, "kinetic_energy": "F 80%, Fe 20%"}, {"frequency_cm-1": 328, "symmetry": "Bg", "relative_intensity": null, "raman_active": true, "kinetic_energy": "F 77%, Fe 20%"}, {"frequency_cm-1": 332, "symmetry": "Ag", "relative_intensity": null, "raman_active": true, "kinetic_energy": "F 70%, Fe 29%"}, {"frequency_cm-1": 334, "symmetry": "Au (∥ b)", "relative_intensity": 9, "raman_active": false, "kinetic_energy": "F 71%, Fe 28%"}, {"frequency_cm-1": 343, "symmetry": "Bg", "relative_intensity": null, "raman_active": true, "kinetic_energy": "F 84%, Fe 15%"}, {"frequency_cm-1": 344, "symmetry": "Au (∥ b)", "relative_intensity": 15, "raman_active": false, "kinetic_energy": "F 92%"}, {"frequency_cm-1": 346, "symmetry": "Ag", "relative_intensity": null, "raman_active": true, "kinetic_energy": "F 96%"}, {"frequency_cm-1": 348, "symmetry": "Bu (⊥ b)", "relative_intensity": 4, "raman_active": false, "kinetic_energy": "F 78%, Fe 20%"}, {"frequency_cm-1": 349, "symmetry": "Bg", "relative_intensity": null, "raman_active": true, "kinetic_energy": "F 88%"}, {"frequency_cm-1": 353, "symmetry": "Bu (⊥ b)", "relative_intensity": 4, "raman_active": false, "kinetic_energy": "F 86%"}, {"frequency_cm-1": 382, "symmetry": "Bu (⊥ b)", "relative_intensity": 10, "raman_active": false, "kinetic_energy": "F 97%", "motion": "stretches Fe–F"}, {"frequency_cm-1": 389, "symmetry": "Ag", "relative_intensity": null, "raman_active": true, "kinetic_energy": "F 95%", "motion": "stretches Fe–F"}, {"frequency_cm-1": 389, "symmetry": "Au (∥ b)", "relative_intensity": 3, "raman_active": false, "kinetic_energy": "F 96%", "motion": "stretches Fe–F"}, {"frequency_cm-1": 392, "symmetry": "Bg", "relative_intensity": null, "raman_active": true, "kinetic_energy": "F 95%", "motion": "stretches Fe–F"}, {"frequency_cm-1": 401, "symmetry": "Bu (⊥ b)", "relative_intensity": 2, "raman_active": false, "kinetic_energy": "F 95%", "motion": "stretches Fe–F"}, {"frequency_cm-1": 409, "symmetry": "Bg", "relative_intensity": null, "raman_active": true, "kinetic_energy": "F 97%", "motion": "stretches Fe–F"}, {"frequency_cm-1": 411, "symmetry": "Ag", "relative_intensity": null, "raman_active": true, "kinetic_energy": "F 96%", "motion": "stretches Fe–F"}, {"frequency_cm-1": 414, "symmetry": "Au (∥ b)", "relative_intensity": 2, "raman_active": false, "kinetic_energy": "F 98%", "motion": "stretches Fe–F"}, {"frequency_cm-1": 432, "symmetry": "Ag", "relative_intensity": null, "raman_active": true, "kinetic_energy": "F 81%, Fe 18%", "motion": "stretches Fe–F"}, {"frequency_cm-1": 433, "symmetry": "Au (∥ b)", "relative_intensity": 6, "raman_active": false, "kinetic_energy": "F 83%, Fe 16%", "motion": "stretches Fe–F"}, {"frequency_cm-1": 447, "symmetry": "Bu (⊥ b)", "relative_intensity": 48, "raman_active": false, "kinetic_energy": "F 76%, Fe 24%", "motion": "stretches Fe–F"}, {"frequency_cm-1": 448, "symmetry": "Bg", "relative_intensity": null, "raman_active": true, "kinetic_energy": "F 75%, Fe 25%", "motion": "stretches Fe–F"}, {"frequency_cm-1": 456, "symmetry": "Au (∥ b)", "relative_intensity": 48, "raman_active": false, "kinetic_energy": "F 71%, Fe 29%", "motion": "stretches Fe–F"}, {"frequency_cm-1": 460, "symmetry": "Ag", "relative_intensity": null, "raman_active": true, "kinetic_energy": "F 76%, Fe 24%", "motion": "stretches Fe–F"}, {"frequency_cm-1": 463, "symmetry": "Bu (⊥ b)", "relative_intensity": 62, "raman_active": false, "kinetic_energy": "F 78%, Fe 22%", "motion": "stretches Fe–F"}, {"frequency_cm-1": 467, "symmetry": "Bg", "relative_intensity": null, "raman_active": true, "kinetic_energy": "F 76%, Fe 23%", "motion": "stretches Fe–F"}, {"frequency_cm-1": 468, "symmetry": "Bu (⊥ b)", "relative_intensity": 60, "raman_active": false, "kinetic_energy": "F 73%, Fe 27%", "motion": "stretches Fe–F"}, {"frequency_cm-1": 471, "symmetry": "Ag", "relative_intensity": null, "raman_active": true, "kinetic_energy": "F 78%, Fe 22%", "motion": "stretches Fe–F"}, {"frequency_cm-1": 473, "symmetry": "Au (∥ b)", "relative_intensity": 100, "raman_active": false, "kinetic_energy": "F 79%, Fe 21%", "motion": "stretches Fe–F"}, {"frequency_cm-1": 473, "symmetry": "Bg", "relative_intensity": null, "raman_active": true, "kinetic_energy": "F 75%, Fe 25%", "motion": "stretches Fe–F"}, {"frequency_cm-1": 477, "symmetry": "Bu (⊥ b)", "relative_intensity": 79, "raman_active": false, "kinetic_energy": "F 75%, Fe 25%", "motion": "stretches Fe–F"}, {"frequency_cm-1": 490, "symmetry": "Au (∥ b)", "relative_intensity": 2, "raman_active": false, "kinetic_energy": "F 74%, Fe 26%", "motion": "stretches Fe–F"}, {"frequency_cm-1": 493, "symmetry": "Bu (⊥ b)", "relative_intensity": 75, "raman_active": false, "kinetic_energy": "F 73%, Fe 27%", "motion": "stretches Fe–F"}, {"frequency_cm-1": 494, "symmetry": "Ag", "relative_intensity": null, "raman_active": true, "kinetic_energy": "F 72%, Fe 28%", "motion": "stretches Fe–F"}, {"frequency_cm-1": 501, "symmetry": "Ag", "relative_intensity": null, "raman_active": true, "kinetic_energy": "F 68%, Fe 31%", "motion": "stretches Fe–F"}, {"frequency_cm-1": 505, "symmetry": "Au (∥ b)", "relative_intensity": 0, "raman_active": false, "kinetic_energy": "F 71%, Fe 28%", "motion": "stretches Fe–F"}, {"frequency_cm-1": 508, "symmetry": "Bg", "relative_intensity": null, "raman_active": true, "kinetic_energy": "F 70%, Fe 30%", "motion": "stretches Fe–F"}, {"frequency_cm-1": 520, "symmetry": "Bg", "relative_intensity": null, "raman_active": true, "kinetic_energy": "F 73%, Fe 26%", "motion": "stretches Fe–F"}, {"frequency_cm-1": 523, "symmetry": "Ag", "relative_intensity": null, "raman_active": true, "kinetic_energy": "F 73%, Fe 27%", "motion": "stretches Fe–F"}, {"frequency_cm-1": 523, "symmetry": "Au (∥ b)", "relative_intensity": 5, "raman_active": false, "kinetic_energy": "F 70%, Fe 29%", "motion": "stretches Fe–F"}, {"frequency_cm-1": 532, "symmetry": "Bu (⊥ b)", "relative_intensity": 18, "raman_active": false, "kinetic_energy": "F 77%, Fe 23%", "motion": "stretches Fe–F"}, {"frequency_cm-1": 556, "symmetry": "Au (∥ b)", "relative_intensity": 3, "raman_active": false, "kinetic_energy": "F 84%", "motion": "stretches Fe–F"}, {"frequency_cm-1": 556, "symmetry": "Ag", "relative_intensity": null, "raman_active": true, "kinetic_energy": "F 89%", "motion": "stretches Fe–F"}, {"frequency_cm-1": 557, "symmetry": "Bu (⊥ b)", "relative_intensity": 7, "raman_active": false, "kinetic_energy": "F 86%", "motion": "stretches Fe–F"}, {"frequency_cm-1": 559, "symmetry": "Bg", "relative_intensity": null, "raman_active": true, "kinetic_energy": "F 89%", "motion": "stretches Fe–F"}, {"frequency_cm-1": 561, "symmetry": "Bu (⊥ b)", "relative_intensity": 12, "raman_active": false, "kinetic_energy": "F 91%", "motion": "stretches Fe–F"}, {"frequency_cm-1": 562, "symmetry": "Bg", "relative_intensity": null, "raman_active": true, "kinetic_energy": "F 93%", "motion": "stretches Fe–F"}, {"frequency_cm-1": 567, "symmetry": "Bg", "relative_intensity": null, "raman_active": true, "kinetic_energy": "F 69%, Fe 30%", "motion": "stretches Fe–F"}, {"frequency_cm-1": 572, "symmetry": "Au (∥ b)", "relative_intensity": 0, "raman_active": false, "kinetic_energy": "F 93%", "motion": "stretches Fe–F"}, {"frequency_cm-1": 575, "symmetry": "Ag", "relative_intensity": null, "raman_active": true, "kinetic_energy": "F 92%", "motion": "stretches Fe–F"}]}, "structure": {"cell": {"a": 7.048, "b": 7.271, "c": 14.697, "beta": 95.29}, "sites": [["Sr", "4e", 0.0003, 0.1526, 0.1381], ["Sr", "4e", 0.3095, 0.1555, 0.4134], ["Fe", "4e", 0.1893, 0.6829, 0.1247], ["Fe", "4e", 0.4933, 0.6186, 0.3384], ["F", "4e", 0.0036, 0.0117, 0.6081], ["F", "4e", 0.0288, 0.6912, 0.7062], ["F", "4e", 0.0412, 0.6755, 0.5338], ["F", "4e", 0.304, 0.0029, 0.9048], ["F", "4e", 0.3133, 0.1614, 0.2432], ["F", "4e", 0.3167, 0.197, 0.0685], ["F", "4e", 0.3167, 0.5526, 0.2291], ["F", "4e", 0.3428, 0.6687, 0.8499], ["F", "4e", 0.3493, 0.5782, 0.0405], ["F", "4e", 0.3927, 0.6348, 0.6464]], "relaxed_in": "r²SCAN+U (U = 2.5 eV on Fe)", "starting_structure": "a measured one from the Crystallography Open Database"}, "ground_state": {"method": "r²SCAN+U", "program": "dft", "energy_above_hull_meV_per_atom": 0, "magnetic_order": "antiferromagnetic"}, "notes_on_the_results": {"notes": ["The Born charges, as means over directions and each element's atoms, are 2.56 for Sr, 3.32 for Fe and −1.18 for F. A line's dipole needn't follow from the mean Born charges, since their principal values run from −2.15 to −0.63 for F."]}, "run_times": {"this_property": ["r²SCAN+U finite-difference Γ-point phonons with their ground state (56 atoms, 18 k-points, spin-polarised): 98 min on 16 vCPUs (Intel Xeon).", "r²SCAN+U single point with Berry-phase polarisation, 85 runs (56 atoms, 32 k-points, spin-polarised): 49 s to 2.8 min each on 16 vCPUs, summing to 2.4 h.", "HSE06 single point (56 atoms, 4 k-points, spin-polarised): 74 s on 16 vCPUs (AMD EPYC).", "HSE06 DFPT permittivity and Born charges with their ground state (56 atoms, 4 k-points, further k-points of its own for the field's response, spin-polarised): 16 min on 32 vCPUs (Intel Xeon).", "Together these used 74 vCPU-hours."]}}